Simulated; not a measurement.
{"formula": "ScZn4Ga", "space_group": "P6/mmm", "property": "optical response and colour of a metal", "method": {"name": "r²SCAN", "program": "dft", "known_error": "In our tests on 21 metals, its reflectance near 633 nm missed the measured one by 4 percentage points in the median, but by 19 to 28 in copper, TiN and AuAl₂, and in an earlier test by 38 in VN."}, "notes": ["The spectrum is that of independent particles, without local fields or spin–orbit coupling. The free electrons' damping isn't calculated, but taken as 0.1 eV. The transitions between bands are smeared by 0.1 eV, and their lifetimes, which would smooth peaks and dips, are left out.", "A reflectance is a flat surface's at normal incidence, and the colour is that of its mirror reflection in daylight. They and ε are means over polarisations. The film is free-standing and has that mean ε, and the sunlight is AM1.5G. The sphere is far smaller than the wavelength, and a value for a range is a mean over photon energy.", "The lowest plasmon is taken as the first energy at which ε₁ rises through zero with an ε₂ under 2, or under 5 if that zero is sharp. The strongest peak of energy loss can lie far higher. Over 8 eV ε₁ often grazes zero, so the plasmon can be many eV wide, and another zero could have counted. Its energy hasn't been tested against measurement."], "values": {"unscreened_plasma_energy_of_free_electrons_eV": 6.48, "least_unscreened_plasma_energy_over_polarisations_eV": 5.95, "polarisation_of_plasmon_and_onset": "along c", "lowest_plasmon_eV": 13.49, "interband_onset_eV": null, "reflectance_percent": {"450 nm": 61, "550 nm": 61, "633 nm": 65, "650 nm": 66}, "permittivity_at_633_nm": {"ε1": -10, "ε2": 23}, "interband_ε2": {"0.5 eV": 37, "0.75 eV": 31, "1 eV": 36, "1.25 eV": 36, "1.5 eV": 31, "2 eV": 21, "3 eV": 15, "5 eV": 7.7}, "plasmonic_quality_−ε1/ε2_at_633_nm": 0.44, "colour_CIELAB": {"L*": 83, "a*": 1, "b*": 1, "C*": 1}, "sunlight_absorbed_by_an_opaque_piece_percent": 32, "daylight_through_a_10_nm_film_percent": 20, "width_of_hyperbolic_range_eV": 0.0, "absorption_of_a_small_sphere_in_water_um2_per_um3": {"400 to 700 nm": 14, "700 to 1350 nm": 3.9}, "mean_interband_ε2_from_800_to_2500_nm": 34}, "structure": {"cell": {"a": 4.368, "c": 5.808}, "sites": [["Sc", "1a", 0, 0, 0], ["Zn", "4h", "1/3", "2/3", 0.2398], ["Ga", "1b", 0, 0, 0.5]], "relaxed_in": "r²SCAN", "starting_structure": "a calculated one from the Alexandria database"}, "ground_state": {"method": "r²SCAN", "program": "dft", "energy_above_hull_meV_per_atom": 98, "magnetic_order": "none"}, "notes_on_the_results": {"notes": ["The free electrons' plasma energy is 6.48 eV (5.9 across c and 7.4 along c). The plasmon is given for light polarised along c, where the crystal conducts best. With the transitions between bands, the lowest plasmon lies at 13.49 eV, where that polarisation's ε₁ rises through zero and ε₂, with the free electrons' part, is 0.46.", "For light polarised along c, the ε₂ of the transitions between bands is already over 1 at 0.3 eV, the lowest energy that is looked at, so no onset is given. A clear window, in which it stays under 1 just above the plasmon, is looked for only where the plasmon lies under 5 eV.", "The absorption of a small sphere of it in water has no strong, clear peak between 0.5 and 5 eV, but rises to 58 μm² per μm³ by 5 eV. The sphere's plasmon needs ε₁ near −3.5 and a small ε₂."]}, "run_times": {"this_property": ["r²SCAN single point with independent-particle optics (6 atoms, 800 k-points, 72 bands, k·p interpolation between the k-points): 41 s on 4 vCPUs (AMD EPYC)."]}}